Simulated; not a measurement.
{"formula": "Ca3Ga3SbSi2O14", "space_group": "P321", "property": "large polarons", "method": {"name": "r²SCAN, by Fröhlich's model and Feynman's solution of it, from the band masses, the Born charges and the vibrations at Γ", "program": "dft", "known_error": "In our tests on six simple semiconductors and halides, the electrons' coupling lay within 20% of the value that follows from measurements in five (listed by Devreese, arXiv:cond-mat/0004497) and was half of it in CuCl (whose measured phonon we took from memory), and holes, edges of d or f bands and compounds of Pb, Bi or Po weren't tested."}, "notes": ["Spin–orbit coupling is left out. Where the edge is made of the p, d or f levels of Sb, it can change a mass severalfold, and the other values change with the mass.", "Masses are in electron masses, at the polar phonons' energy from each band edge, and α is the Fröhlich coupling. The model leaves out short-range forces, which can trap a carrier whatever its α.", "Here k is in the reciprocal vectors of the cell that is given.", "The remaining notes are on the crystal's structure and ground state.", "The gap in r²SCAN is typically 20 to 30% too narrow, by our tests."], "caution": "Some of these results are doubtful; see the notes after them.", "structure": {"cell": {"a": 8.099, "c": 4.994}, "sites": [["Ca", "3e", 0.4265, 0, 0], ["Ga", "3f", 0.7467, 0, 0.5], ["Sb", "1a", 0, 0, 0], ["Si", "2d", "1/3", "2/3", 0.4512], ["O", "2d", "1/3", "2/3", 0.7712], ["O", "6g", 0.0857, 0.2256, 0.7661], ["O", "6g", 0.156, 0.68, 0.3128]], "relaxed_in": "r²SCAN", "starting_structure": "a calculated one from the Materials Cloud three-dimensional crystals database, as copied in the data set Massive Atomic Diversity"}, "values": {"electron_frohlich_coupling": 3.76, "electron_polaron_binding_meV": 164, "electron_polaron_mass_m_e": 1.1, "hole_frohlich_coupling": 18.8, "hole_polaron_binding_meV": null, "hole_polaron_mass_m_e": null, "mean_longitudinal_polar_phonon_meV": 41}, "ground_state": {"method": "r²SCAN", "program": "dft", "energy_above_hull_meV_per_atom": 0, "magnetic_order": "none"}, "notes_on_the_results": {"notes": ["ε∞ is 3.14 and ε₀ is too large to be sure of, and 1/ε∞ − 1/ε₀, as a mean over directions, is 0.278. The longitudinal polar modes that screen most lie between 13 and 119 meV. One mean stands for them only roughly.", "Electrons, at Γ: the conductivity mass is 0.46, and α uses ⟨√m⟩² = 0.46. Summed over the polar modes, α is 3.76, and with a mean phonon of 41 meV the length √(ħ/2mω) is 14.2 Å. The polaron is bound by 164 meV, and its mass is 1.1.", "Holes, at a point near k = (0.17, 0, 0.47): the conductivity mass is 11, and α uses ⟨√m⟩² = 12, over 2 bands. Summed over the polar modes, α is 18.77, and with a mean phonon of 42 meV the length √(ħ/2mω) is 2.8 Å. The polaron is bound by 1680 meV, and its mass is 36000. The bands' mixing, which is left out, would make the polaron heavier. By direction and band, the masses run from about 2.2 to 33 or more, so one mass stands for them only roughly. The polaron's binding and mass count as no value, since so strongly coupled a carrier may well trap itself and hop, which a large polaron's model doesn't describe."]}, "run_times": {"this_property": ["r²SCAN DFPT Γ-point phonons, permittivity and Born charges with their ground state (23 atoms, 36 k-points, 36-point k-mesh for the density and further k-points of its own for the field's response): 59 s on 16 vCPUs (AMD EPYC).", "r²SCAN single point with band energies, 2 runs (23 atoms, 36 k-points): 14 s (bands at 56 k-points) and 42 s (bands at 197 k-points) on 16 vCPUs (AMD EPYC).", "Together these used 31 vCPU-minutes."]}}